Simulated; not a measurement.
{"formula": "Sr4SbSe2", "space_group": "Cmcm", "property": "relaxed structure and formation energy", "method": {"name": "r²SCAN+rVV10", "program": "dft", "known_error": "On compounds with a large volume per atom in our tests, it missed measured formation enthalpies by 0.06 eV per atom and volumes by 1.7% on average. Its competing phases and elements may have used any of our builds. Put on one zero, their energies agreed within 0.13 meV per atom in nine of ten, but about one magnetic run in fifty ended in another state."}, "notes": ["A learned potential took the relaxation's first steps, and DFT finished it. No distortion of lower symmetry was looked for, except any that an order of spins or orbitals brings, so the crystal may be unstable against one.", "The values with spin–orbit coupling rest on a further run, with no atom moved and the spins started along c. All the others leave it out.", "A label such as Sr1 counts that element's sites, in the structure's order.", "The formation energy is relative to fcc Sr (ferromagnetic in r²SCAN+rVV10, unlike the real metal; the moments lower that metal by about 8 meV per Sr atom), rhombohedral Sb and trigonal Se.", "Our list of phases has no other structure of this formula, so none was compared.", "Its gap is called direct or indirect in the zone of the magnetic cell, which is twice as large as the crystal's primitive cell and folds its bands.", "r²SCAN+rVV10 can choose the wrong magnetic order, or give one to a crystal that really has none."], "values": {"formation_energy_eV_per_atom": -1.762, "energy_above_hull_meV_per_atom": 68, "cohesive_energy_eV_per_atom": 4.04, "band_gap_eV": 0.43, "gap_is_direct": false, "least_direct_gap_eV": 0.47, "density_g_per_cm3": 4.31, "volume_Å3_per_atom": 34.66, "magnetic_order": "antiferromagnetic", "kind_of_order_is_decided_in_this_method": true, "net_moment_μB_per_formula_unit": 0.0, "formation_energy_with_spin_orbit_eV_per_atom": -1.762, "band_gap_with_spin_orbit_eV": 0.43, "dimensions_of_bonding": 3, "is_polar": false, "nearest_neighbours_Å": {"Sr–Se": 3.03, "Sr–Sb": 3.31}, "neighbours": {"Sr1": "4 Se at 3.09 Å and 2 Sb at 4.05 Å [SrSe₄ square, angles 86 to 94°]", "Sr2": "2 Se at 3.09 Å and 2 Sb at 3.31 Å [SrSe₂Sb₂, with angles of 86, 106 and 137°]", "Sr3": "3 Se (1 at 3.03 and 2 at 3.17 Å) and 2 Sb at 3.38 Å", "Sb": "8 Sr (2 at 3.31, 4 at 3.38 and 2 at 4.05 Å) [1 more Sr at 4.81 Å]", "Se": "6 Sr (1 at 3.03, 3 at 3.09 and 2 at 3.17 Å) [SeSr₆ octahedron, angles 86 to 94°]"}, "shortest_distances_of_other_pairs_Å": {"Sr–Sr": 3.71}, "lowest_mixture_of_other_formulas": [{"formula": "SrSe", "space_group": "Fm-3m", "share_of_atoms": 0.571, "formation_energy_eV_per_atom": -2.388, "structure_is_from": "the Materials Project"}, {"formula": "Sr5Sb3", "space_group": "P6_3/mcm", "share_of_atoms": 0.381, "formation_energy_eV_per_atom": -1.224, "structure_is_from": "the Materials Project"}, {"formula": "Sr", "share_of_atoms": 0.048}], "energy_above_that_mixture_meV_per_atom": 68}, "structure": {"cell": {"a": 4.529, "b": 14.444, "c": 14.838}, "sites": [["Sr", "4a", 0, 0, 0], ["Sr", "4c", 0, 0.4448, 0.25], ["Sr", "8f", 0, 0.2706, 0.625], ["Sb", "4c", 0, 0.1118, 0.25], ["Se", "8f", 0, 0.3661, 0.0566]], "relaxed_in": "r²SCAN+rVV10", "before_relaxation": {"source": "a calculated one from the Alexandria database", "space_group": "Cmcm", "cell": {"a": 4.559, "b": 14.571, "c": 14.974}, "sites": [["Sr", "4a", 0, 0, 0], ["Sr", "4c", 0, 0.4463, 0.25], ["Sr", "8f", 0, 0.2707, 0.6244], ["Sb", "4c", 0, 0.1126, 0.25], ["Se", "8f", 0, 0.3664, 0.0571]]}}, "notes_on_the_results": {"notes": ["The hull is built from a list of measured and predicted phases of these elements, in the same method. Most of those were relaxed by a learned potential and then loosely by DFT, which in a few left the potential's cell as it was. Unlike the crystal, the competing phases and elements weren't searched for opposed orders of spins that no one atom holds, which could lower some of them.", "Through its 4 Se, Sr1 shares edges with 4 Sr, and corners with 12 Sr (Sr–Se–Sr 91 to 177°). Through its 2 Se, Sr2 shares corners with 10 Sr (Sr–Se–Sr 86 to 175°). Through its 3 Se, Sr3 shares edges with 3 Sr, and corners with 9 Sr (Sr–Se–Sr 86 to 177°). That count leaves out Sb.", "Each spin is spread over several atoms or lies between them. The spin density's absolute value adds up to 0.89 μB per formula unit, and the moments within atomic spheres, without their signs, to 0.16. The state that counts as parallel spins has a net moment of 1.00 μB per formula unit."]}, "run_times": {"relaxation_and_ground_state": ["The learned potential PET-MAD, first guess at the structure, which DFT may not use (14 atoms): 12 s on 4 vCPUs (AMD EPYC).", "r²SCAN+rVV10 single point, 2 runs (14 atoms): 30 s (80 k-points, light settings) and 50 s (24 k-points, spin-polarised) on 4 vCPUs (Intel Xeon).", "r²SCAN+rVV10 single point, 12 runs: from 8 s (14 atoms, 80 k-points, spin-polarised, light settings) to 32 s (28 atoms, 48 k-points, spin-polarised, light settings) on 16 vCPUs, summing to 3.2 min.", "r²SCAN+rVV10 relaxation, 2 runs (14 atoms, 80 k-points, 5 steps): 16 s and 34 s (spin-polarised) on 16 vCPUs.", "r²SCAN+rVV10 single point, 23 runs (spin-polarised): from 39 s (14 atoms, 48 k-points, light settings) to 5.5 min (28 atoms, 96 k-points) on 4 vCPUs (Intel Xeon), summing to 52 min.", "r²SCAN+rVV10 single point, 3 runs (28 atoms, 96 k-points, spin-polarised): 58 s to 2.2 min each on 16 vCPUs (Intel Xeon), summing to 4.3 min.", "r²SCAN+rVV10 single point with band energies, 3 runs (28 atoms, 96 k-points, spin-polarised): from 81 s (bands at 7 k-points) to 6.7 min (bands at 63 k-points) on 16 vCPUs (Intel Xeon), summing to 11 min.", "r²SCAN+rVV10 single point with band energies (28 atoms, 12 k-points, bands at 12 k-points, spin-polarised): 3.1 min on 4 vCPUs (Intel Xeon).", "r²SCAN+rVV10+SOC single point with band energies (28 atoms, 12 k-points, bands at 12 k-points): 20 min on 16 vCPUs (Intel Xeon).", "Together these used 14 vCPU-hours."]}}